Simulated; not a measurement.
{"material": "amorphous SiO₂/largely crystalline HfO₂ with an oxide layer of 75% Th and 25% Ba", "family": "dipole layers between amorphous silica and largely crystalline hafnia", "design": {"dopant": "Th", "codopant": "Ba", "share": 25}, "added_cations_1e14_per_cm2": {"Ba": 1.81, "Th": 5.44}, "method": "Learned potentials made this structure. NEP89 quenched the two films, and PET-MAD relaxed them, and then, with every mass set to 25 u, melted the middle of the stack at 5000 K, held it at 3200 K for 4.5 ps, cooled it to 1400 K in 9 ps and then to 100 K, and relaxed it. r²SCAN at 500 eV (PAW, Γ point, dipole correction) then relaxed it for up to 12 steps, towards 0.12 eV/Å. Atoms tagged 0 stayed where the potentials put them, and those tagged 2 moved as one body. The undoped stacks' and crystalline oxides' values were calculated beforehand in the DFT code, with the same PAW files. A threshold shift is the vacuum step of a blank, which is the same stack with a layer of HfO₂, less this stack's.", "check_against_measurements": "This method missed its check: for six elements, differences between mean shifts were 0.32 V off, where 0.25 was allowed and predicting no change gives 0.44. That supports a large change's direction, and not its size. The other quantities are unchecked. No measured shift was compared for Ba. No measured shift was compared for Th.", "limits": "There is no silicon channel, gate metal or fixed charge, and the layer was put at the interface by hand. The potentials have no explicit long-range electrostatics. PET-MAD's energies favour large dipoles more than r²SCAN's do, so it probably exaggerates differences between layers. The slab's free faces can set its gap. The melt's height is fixed by an assumed volume for each oxide, which the added thickness mostly repeats.", "note": "This is one small glass. Its step scatters from glass to glass by 0.6 to 1.2 V, depending on the layer, so only the mean of many is a prediction. A state's shares are as the DFT code divides it among the atoms, and another division would give other shares.", "zero_of_the_shifts": "The blank only adds HfO₂ to HfO₂, which should shift nothing, yet its vacuum step lies 0.26 ± 0.05 V from that of the stack with no layer, for an unknown cause. So the zero of these shifts is unsure by about that much, and those from the blank were mostly more negative than the measured ones.", "threshold_shift_of_all_cells_V": {"mean": -0.793, "standard_error": 0.072, "cells": 128, "mean_from_the_stack_with_no_layer": -0.529}, "r2SCAN": {"vacuum_step_hafnia_less_silica_eV": -0.603, "slab_gap_eV": 4.203, "highest_filled_state_shares": {"Si": 0.0, "O": 0.95, "Hf": 0.05, "Th": 0.0, "Ba": 0.0}, "lowest_empty_state_shares": {"Si": 0.02, "O": 0.5, "Hf": 0.13, "Th": 0.33, "Ba": 0.03}, "threshold_shift_V": -1.479, "largest_force_left_eV_per_angstrom": 0.096, "dopants": {"Ba": {"effective_coordination_number": 7.38, "oxygen_bond_angstrom": 2.817, "share_of_its_oxygens_on_Si": 0.59, "share_of_its_oxygens_on_Hf": 0.29}, "Th": {"effective_coordination_number": 5.97, "oxygen_bond_angstrom": 2.363, "share_of_its_oxygens_on_Si": 0.38, "share_of_its_oxygens_on_Hf": 0.5}}, "Si_O_Si_bridges": 43, "oxygens_on_one_Si": 10, "O_O_bonds": 0}, "structure_from_the_learned_potentials": {"cell_angstrom": [10.5, 10.5, 30.0], "elements": "Si Si Si O O Si O Si O O O O O Si O Si O Si O O O Si O O Si O O O O O Si Si Si O Si Si O Si O O O O Si O Si O O O O O Si Si O O O Si Si O O O Si O O Si O O O O O O O O Hf O O O Hf O O O O O O O O O O O Hf Hf O O O O Hf O Hf Hf Hf Hf Hf O O O O Hf O Hf O Hf Hf O O O O Hf O O Hf O Hf Hf Hf O O Hf Hf O Hf Hf O O O O Hf O O O O O O O O O O O O Th O O O Th Th Th Ba O O O Ba O O O Th O O Th", "tags": "1000001001111010101000100000111111001100000110100011111111101111011010001222122122122221111112211121212112121222112111222112211122122121112212211111111111111111111111", "positions_angstrom": [[5.393, 8.449, 14.355], [4.351, 6.326, 9.005], [2.448, 8.462, 8.156], [2.838, 4.144, 6.316], [7.627, 9.33, 5.458], [5.653, 1.527, 7.905], [5.164, 0.727, 9.234], [7.677, 0.293, 6.153], [6.146, 0.677, 6.586], [1.755, 2.191, 12.083], [9.108, 6.954, 12.768], [4.062, 6.449, 10.616], [5.464, 6.847, 18.579], [7.079, 5.138, 6.258], [9.616, 9.38, 14.354], [1.261, 4.443, 6.566], [2.223, 4.212, 10.591], [0.442, 7.311, 6.507], [4.667, 9.006, 10.754], [1.574, 8.473, 6.773], [0.241, 3.421, 5.765], [9.214, 2.897, 6.081], [7.844, 0.703, 14.205], [8.537, 1.519, 5.422], [8.112, 7.9, 6.088], [5.745, 7.101, 8.847], [7.882, 7.853, 7.709], [10.353, 6.924, 7.958], [10.157, 3.492, 10.325], [0.44, 0.154, 11.22], [0.006, 7.656, 9.417], [9.427, 10.231, 10.722], [8.835, 6.302, 11.339], [10.34, 6.513, 10.588], [7.291, 6.694, 8.698], [4.309, 4.074, 6.994], [2.528, 7.95, 12.119], [8.239, 9.732, 13.585], [3.362, 9.729, 8.504], [4.557, 2.524, 7.307], [8.149, 4.062, 5.697], [8.451, 0.153, 7.57], [8.473, 1.536, 8.439], [9.552, 8.918, 9.786], [4.099, 10.209, 9.849], [7.405, 5.312, 7.85], [1.48, 8.303, 9.445], [3.285, 7.091, 8.07], [7.002, 2.208, 8.509], [9.685, 7.836, 5.654], [4.039, 7.75, 11.621], [9.502, 3.705, 11.795], [7.855, 6.856, 10.184], [4.269, 3.042, 12.237], [0.025, 4.409, 12.778], [1.617, 1.193, 10.8], [8.552, 2.181, 14.088], [8.912, 1.02, 9.905], [1.48, 2.002, 9.403], [4.376, 4.826, 8.429], [2.754, 3.54, 12.02], [5.397, 7.298, 15.537], [9.892, 2.111, 15.021], [1.084, 3.6, 9.575], [0.984, 4.418, 8.185], [8.476, 9.872, 11.979], [7.484, 0.968, 20.314], [9.368, 2.627, 7.679], [3.008, 0.385, 10.835], [7.318, 6.586, 5.524], [1.026, 5.926, 5.928], [5.529, 4.662, 6.069], [3.836, 8.226, 18.944], [3.815, 6.495, 22.756], [6.302, 1.249, 24.515], [3.815, 9.995, 22.757], [2.078, 2.804, 19.483], [6.345, 6.496, 22.558], [1.098, 6.491, 22.579], [5.667, 4.794, 20.786], [6.302, 4.747, 24.512], [3.503, 1.242, 24.576], [5.078, 1.332, 20.932], [8.742, 8.243, 24.578], [1.057, 4.742, 24.535], [6.302, 8.252, 24.508], [9.072, 2.988, 22.763], [3.066, 2.088, 14.939], [1.11, 9.976, 20.485], [6.058, 10.08, 20.41], [5.068, 8.209, 20.854], [8.298, 3.33, 19.809], [4.483, 9.694, 14.814], [6.344, 10.002, 22.554], [2.354, 6.492, 24.158], [8.523, 4.342, 17.23], [1.453, 6.18, 20.564], [9.641, 4.689, 18.876], [10.19, 1.24, 23.058], [9.181, 1.476, 19.461], [7.595, 9.994, 24.143], [2.383, 0.852, 19.846], [1.099, 9.994, 22.577], [9.563, 8.163, 17.145], [2.575, 4.618, 20.216], [2.354, 2.991, 24.158], [8.225, 6.223, 19.439], [10.187, 4.74, 23.061], [7.471, 8.62, 19.968], [7.595, 6.493, 24.145], [2.354, 9.993, 24.159], [9.071, 9.991, 22.761], [10.296, 8.311, 20.927], [5.508, 1.876, 15.992], [6.347, 2.992, 22.555], [6.375, 2.896, 20.398], [0.36, 5.546, 15.155], [10.135, 10.078, 18.895], [7.595, 2.99, 24.144], [3.502, 8.242, 24.574], [4.933, 4.745, 23.039], [4.692, 5.956, 16.817], [6.454, 6.617, 20.328], [1.099, 2.987, 22.576], [3.818, 2.994, 22.759], [9.242, 8.066, 19.208], [7.062, 2.937, 16.95], [1.352, 0.607, 16.238], [4.932, 8.246, 23.037], [4.934, 1.245, 23.038], [5.984, 4.606, 16.221], [1.058, 8.244, 24.535], [8.741, 4.74, 24.576], [2.741, 9.098, 17.512], [10.188, 8.243, 23.06], [10.398, 4.942, 20.879], [10.363, 1.033, 21.002], [5.86, 2.88, 18.504], [1.058, 1.244, 24.535], [8.744, 1.239, 24.577], [2.321, 8.185, 20.265], [9.072, 6.492, 22.766], [3.501, 4.744, 24.573], [1.611, 7.849, 14.771], [0.181, 2.77, 18.928], [8.302, 4.774, 11.512], [8.895, 2.381, 12.502], [1.201, 6.999, 16.76], [3.337, 4.86, 15.796], [2.582, 4.556, 13.283], [7.004, 8.77, 14.065], [1.329, 3.432, 15.823], [9.833, 10.446, 16.373], [4.749, 3.378, 14.45], [2.123, 10.16, 13.643], [0.817, 4.709, 17.534], [0.252, 6.632, 18.959], [8.401, 1.371, 17.496], [8.151, 6.019, 15.139], [4.953, 7.658, 12.969], [7.477, 3.245, 14.659], [3.078, 6.556, 17.966], [1.063, 6.406, 13.138], [2.786, 2.601, 17.678], [4.98, 9.938, 18.691], [3.724, 0.613, 16.864]]}, "structure_after_r2SCAN": {"cell_angstrom": [10.5, 10.5, 30.0], "elements": "Si Si Si O O Si O Si O O O O O Si O Si O Si O O O Si O O Si O O O O O Si Si Si O Si Si O Si O O O O Si O Si O O O O O Si Si O O O Si Si O O O Si O O Si O O O O O O O O Hf O O O Hf O O O O O O O O O O O Hf Hf O O O O Hf O Hf Hf Hf Hf Hf O O O O Hf O Hf O Hf Hf O O O O Hf O O Hf O Hf Hf Hf O O Hf Hf O Hf Hf O O O O Hf O O O O O O O O O O O O Th O O O Th Th Th Ba O O O Ba O O O Th O O Th", "tags": "1000001001111010101000100000111111001100000110100011111111101111011010001222122122122221111112211121212112121222112111222112211122122121112212211111111111111111111111", "positions_angstrom": [[5.452, 8.486, 14.308], [4.351, 6.326, 9.005], [2.448, 8.462, 8.156], [2.838, 4.144, 6.316], [7.627, 9.33, 5.458], [5.653, 1.527, 7.905], [5.176, 0.724, 9.225], [7.677, 0.293, 6.153], [6.146, 0.677, 6.586], [1.798, 2.239, 12.046], [9.121, 6.982, 12.743], [4.087, 6.447, 10.617], [5.648, 6.939, 18.46], [7.079, 5.138, 6.258], [9.687, 9.405, 14.271], [1.261, 4.443, 6.566], [2.248, 4.242, 10.539], [0.442, 7.311, 6.507], [4.717, 9.011, 10.719], [1.574, 8.473, 6.773], [0.241, 3.421, 5.765], [9.214, 2.897, 6.081], [7.924, 0.734, 14.176], [8.537, 1.519, 5.422], [8.112, 7.9, 6.088], [5.745, 7.101, 8.847], [7.882, 7.853, 7.709], [10.353, 6.924, 7.958], [10.166, 3.52, 10.297], [0.467, 0.171, 11.206], [0.012, 7.662, 9.412], [9.457, 10.25, 10.699], [8.843, 6.311, 11.328], [10.348, 6.52, 10.576], [7.291, 6.694, 8.698], [4.309, 4.074, 6.994], [2.572, 8.008, 12.06], [8.295, 9.762, 13.541], [3.362, 9.729, 8.504], [4.557, 2.524, 7.307], [8.149, 4.062, 5.697], [8.451, 0.153, 7.57], [8.473, 1.536, 8.439], [9.572, 8.938, 9.759], [4.113, 10.209, 9.841], [7.405, 5.312, 7.85], [1.487, 8.299, 9.442], [3.285, 7.091, 8.07], [7.002, 2.208, 8.509], [9.685, 7.836, 5.654], [4.081, 7.77, 11.596], [9.522, 3.733, 11.768], [7.866, 6.871, 10.174], [4.319, 3.094, 12.152], [0.032, 4.443, 12.754], [1.645, 1.212, 10.79], [8.638, 2.208, 14.022], [8.939, 1.039, 9.89], [1.496, 2.007, 9.387], [4.376, 4.826, 8.429], [2.804, 3.59, 11.963], [5.473, 7.348, 15.492], [9.993, 2.14, 14.928], [1.096, 3.602, 9.566], [0.984, 4.418, 8.185], [8.482, 9.895, 11.932], [7.66, 1.075, 20.205], [9.368, 2.627, 7.679], [3.032, 0.393, 10.829], [7.318, 6.586, 5.524], [1.026, 5.926, 5.928], [5.529, 4.662, 6.069], [4.013, 8.31, 18.841], [4.017, 6.612, 22.605], [6.504, 1.366, 24.364], [4.017, 10.112, 22.607], [2.171, 2.89, 19.405], [6.547, 6.612, 22.408], [1.3, 6.608, 22.429], [5.853, 4.908, 20.654], [6.503, 4.864, 24.362], [3.705, 1.358, 24.425], [5.252, 1.445, 20.785], [8.944, 8.36, 24.428], [1.259, 4.859, 24.385], [6.504, 8.369, 24.358], [9.274, 3.105, 22.613], [3.148, 2.208, 14.865], [1.292, 10.074, 20.33], [6.231, 10.194, 20.266], [5.246, 8.323, 20.717], [8.488, 3.418, 19.7], [4.563, 9.745, 14.744], [6.546, 10.119, 22.404], [2.556, 6.609, 24.008], [8.669, 4.402, 17.121], [1.67, 6.271, 20.41], [9.796, 4.788, 18.76], [10.391, 1.357, 22.908], [9.341, 1.563, 19.325], [7.797, 10.11, 23.992], [2.577, 0.919, 19.62], [1.301, 10.11, 22.427], [9.695, 8.225, 17.022], [2.765, 4.677, 20.118], [2.556, 3.108, 24.008], [8.403, 6.323, 19.319], [10.388, 4.857, 22.91], [7.635, 8.727, 19.825], [7.797, 6.61, 23.995], [2.556, 10.109, 24.009], [9.273, 10.108, 22.611], [10.467, 8.443, 20.79], [5.596, 1.967, 15.909], [6.548, 3.108, 22.405], [6.562, 3.006, 20.271], [0.483, 5.627, 15.098], [10.315, 10.17, 18.751], [7.796, 3.106, 23.994], [3.704, 8.359, 24.424], [5.135, 4.862, 22.889], [4.807, 5.988, 16.769], [6.636, 6.73, 20.194], [1.301, 3.104, 22.426], [4.019, 3.111, 22.609], [9.406, 8.168, 19.091], [7.196, 2.998, 16.835], [1.475, 0.717, 16.2], [5.134, 8.363, 22.886], [5.136, 1.362, 22.888], [6.115, 4.683, 16.128], [1.26, 8.361, 24.385], [8.943, 4.856, 24.426], [2.885, 9.148, 17.415], [10.39, 8.36, 22.91], [10.612, 5.024, 20.727], [10.594, 1.18, 20.837], [6.01, 2.994, 18.395], [1.26, 1.361, 24.385], [8.946, 1.356, 24.427], [2.509, 8.298, 20.176], [9.274, 6.609, 22.616], [3.703, 4.861, 24.423], [1.709, 7.928, 14.677], [0.318, 2.835, 18.691], [8.304, 4.786, 11.491], [8.942, 2.375, 12.428], [1.377, 7.079, 16.68], [3.447, 4.958, 15.709], [2.626, 4.644, 13.184], [7.062, 8.805, 14.02], [1.422, 3.478, 15.783], [9.958, 10.506, 16.279], [4.853, 3.458, 14.37], [2.24, 10.222, 13.616], [0.983, 4.839, 17.476], [0.426, 6.761, 18.857], [8.505, 1.417, 17.383], [8.251, 6.168, 15.166], [5.008, 7.667, 12.936], [7.591, 3.295, 14.588], [3.224, 6.605, 17.975], [1.096, 6.455, 13.086], [2.918, 2.744, 17.611], [5.148, 10.034, 18.55], [3.819, 0.722, 16.864]]}, "run_times": ["melt and quench of 2 cells with the learned potential PET-MAD, 64 runs (166 atoms): 2,287 to 4,981 s each on 4 vCPUs (AMD EPYC, Intel Xeon).", "r²SCAN relaxation, 128 runs (166 atoms): 161 to 1,592 s each on 16 vCPUs (AMD EPYC, Intel Xeon).", "HSE06 single point, 4 runs (166 atoms): 442 to 631 s each on 16 vCPUs (AMD EPYC)."]}